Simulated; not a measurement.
{"material": "amorphous SiO₂/largely crystalline HfO₂ with an oxide layer of 50% Ce and 50% Ti", "family": "dipole layers between amorphous silica and largely crystalline hafnia", "design": {"dopant": "Ti", "codopant": "Ce", "share": 50}, "added_cations_1e14_per_cm2": {"Ce": 3.63, "Ti": 3.63}, "method": "Learned potentials made this structure. NEP89 quenched the two films, and PET-MAD relaxed them, and then, with every mass set to 25 u, melted the middle of the stack at 5000 K, held it at 3200 K for 4.5 ps, cooled it to 1400 K in 9 ps and then to 100 K, and relaxed it. r²SCAN at 500 eV (PAW, Γ point, dipole correction) then relaxed it for up to 12 steps, towards 0.12 eV/Å. Atoms tagged 0 stayed where the potentials put them, and those tagged 2 moved as one body. The undoped stacks' and crystalline oxides' values were calculated beforehand in the DFT code, with the same PAW files. A threshold shift is the vacuum step of a blank, which is the same stack with a layer of HfO₂, less this stack's.", "check_against_measurements": "This method missed its check: for six elements, differences between mean shifts were 0.32 V off, where 0.25 was allowed and predicting no change gives 0.44. That supports a large change's direction, and not its size. The other quantities are unchecked. No measured shift was compared for Ce. Measured with Ti alone, in other stacks: about +0.25 V for 1 nm of its oxide (Maeng et al., Applied Physics Letters 96, 082905, 2010).", "limits": "There is no silicon channel, gate metal or fixed charge, and the layer was put at the interface by hand. The potentials have no explicit long-range electrostatics. PET-MAD's energies favour large dipoles more than r²SCAN's do, so it probably exaggerates differences between layers. The slab's free faces can set its gap. The melt's height is fixed by an assumed volume for each oxide, which the added thickness mostly repeats.", "note": "This is one small glass. Its step scatters from glass to glass by 0.6 to 1.2 V, depending on the layer, so only the mean of many is a prediction. A state's shares are as the DFT code divides it among the atoms, and another division would give other shares.", "zero_of_the_shifts": "The blank only adds HfO₂ to HfO₂, which should shift nothing, yet its vacuum step lies 0.26 ± 0.05 V from that of the stack with no layer, for an unknown cause. So the zero of these shifts is unsure by about that much, and those from the blank were mostly more negative than the measured ones.", "threshold_shift_of_all_cells_V": {"mean": -0.348, "standard_error": 0.055, "cells": 124, "mean_from_the_stack_with_no_layer": -0.085}, "r2SCAN": {"vacuum_step_hafnia_less_silica_eV": -2.241, "slab_gap_eV": 1.226, "highest_filled_state_shares": {"Si": 0.02, "O": 0.89, "Hf": 0.0, "Ce": 0.07, "Ti": 0.02}, "lowest_empty_state_shares": {"Si": 0.0, "O": 0.04, "Hf": 0.0, "Ce": 0.95, "Ti": 0.0}, "threshold_shift_V": -0.064, "largest_force_left_eV_per_angstrom": 0.103, "dopants": {"Ce": {"effective_coordination_number": 4.7, "oxygen_bond_angstrom": 2.209, "share_of_its_oxygens_on_Si": 0.27, "share_of_its_oxygens_on_Hf": 0.68}, "Ti": {"effective_coordination_number": 4.31, "oxygen_bond_angstrom": 1.872, "share_of_its_oxygens_on_Si": 0.44, "share_of_its_oxygens_on_Hf": 0.56}}, "Si_O_Si_bridges": 39, "oxygens_on_one_Si": 19, "O_O_bonds": 0}, "structure_from_the_learned_potentials": {"cell_angstrom": [10.5, 10.5, 29.0], "elements": "Si O Si Si Si O O Si O O Si O O O O O Si O Si O O O O Si O Si Si O O O O Si O O O Si Si Si O O O Si Si Si Si O Si O O O O O O Si O O Si O O O O O O O O O Si O O Si O O Hf Hf O O O O Hf O Hf O O O O O O O Hf O O O O Hf Hf O O O Hf Hf O O Hf Hf O O O Hf O O O O O O O Hf Hf O Hf O O O O O O O O Hf O Hf O Hf Hf O O Hf O Hf O Hf O Hf Hf O Ce O O O O O Ti O O O O O O Ce Ti O Ce Ce O O O Ti Ti O", "tags": "000101000001100001110101011000110100001110110110101011000011010011101011212221211122111211212222122122212211221122212211112211121211211221221111111111111111111111111111", "positions_angstrom": [[4.517, 4.554, 6.087], [3.075, 4.313, 6.781], [4.161, 9.939, 6.105], [10.231, 7.232, 11.931], [8.043, 7.101, 6.17], [4.212, 0.71, 10.174], [4.951, 3.144, 5.431], [3.866, 0.668, 8.585], [1.1, 3.578, 8.448], [8.564, 9.489, 8.536], [5.426, 1.963, 6.448], [8.121, 9.582, 11.748], [9.538, 0.999, 12.719], [9.339, 2.092, 8.176], [1.422, 2.11, 6.34], [8.844, 5.83, 5.574], [1.598, 0.598, 6.921], [3.598, 3.588, 14.61], [1.187, 2.82, 12.615], [9.519, 7.86, 10.577], [9.036, 8.365, 6.232], [7.093, 8.5, 9.997], [6.899, 2.22, 7.014], [5.402, 5.76, 13.703], [2.257, 0.732, 8.399], [2.755, 4.757, 13.743], [8.701, 9.296, 10.166], [7.51, 6.721, 7.668], [4.508, 1.939, 7.802], [8.569, 0.456, 6.279], [1.172, 9.893, 12.267], [0.14, 0.476, 11.64], [5.689, 4.797, 7.194], [3.782, 5.979, 13.418], [2.621, 10.382, 5.885], [6.006, 6.187, 7.967], [9.541, 4.578, 6.289], [8.461, 1.982, 6.794], [5.616, 1.385, 18.936], [5.846, 5.95, 9.542], [9.945, 10.437, 10.31], [9.264, 9.726, 7.069], [7.228, 3.612, 13.642], [4.606, 0.429, 11.739], [1.624, 3.633, 6.895], [3.864, 1.427, 12.865], [3.176, 8.36, 15.959], [5.227, 0.574, 5.633], [9.792, 7.92, 13.318], [0.638, 4.596, 6.03], [1.098, 1.796, 11.391], [5.017, 7.252, 7.246], [5.772, 4.228, 13.264], [3.292, 2.009, 14.228], [9.304, 4.631, 7.923], [4.519, 5.859, 5.096], [5.155, 7.275, 5.619], [0.322, 10.137, 7.113], [1.339, 7.106, 11.869], [1.612, 2.031, 14.02], [6.736, 7.377, 5.235], [8.027, 4.64, 14.611], [4.384, 8.617, 5.198], [4.37, 9.854, 7.744], [1.521, 5.204, 14.631], [9.739, 3.642, 10.354], [9.359, 4.173, 11.81], [8.979, 3.137, 5.773], [5.705, 5.745, 15.293], [10.008, 3.449, 8.808], [3.0, 6.752, 16.242], [10.348, 3.628, 12.934], [3.806, 2.936, 22.383], [1.878, 1.773, 19.774], [9.049, 1.525, 21.898], [3.808, 1.563, 23.858], [2.059, 4.054, 22.081], [3.77, 7.98, 20.19], [0.307, 2.939, 22.379], [8.015, 9.946, 16.834], [5.678, 7.093, 19.542], [3.625, 2.885, 20.292], [5.555, 1.525, 21.897], [3.804, 6.823, 23.829], [5.623, 6.992, 17.556], [0.718, 0.082, 19.334], [7.215, 8.324, 20.315], [2.061, 9.31, 22.069], [5.354, 3.354, 19.414], [3.393, 0.215, 19.473], [7.307, 4.384, 23.902], [7.752, 7.422, 15.94], [3.803, 4.381, 23.904], [0.31, 8.194, 22.35], [5.555, 5.532, 23.467], [9.055, 4.051, 22.087], [8.404, 1.89, 17.364], [3.812, 9.62, 23.888], [9.059, 0.269, 23.475], [1.678, 6.041, 19.72], [5.554, 4.051, 22.091], [0.309, 4.384, 23.896], [7.309, 8.19, 22.354], [4.108, 0.898, 17.574], [0.306, 6.823, 23.821], [5.552, 6.778, 21.875], [2.971, 9.399, 17.256], [9.073, 7.285, 19.731], [5.564, 9.308, 22.072], [2.059, 6.783, 21.871], [2.199, 8.739, 14.704], [7.734, 10.124, 14.51], [7.304, 1.566, 23.859], [0.311, 9.621, 23.888], [0.308, 1.565, 23.849], [9.37, 0.093, 18.298], [3.811, 8.191, 22.351], [7.304, 6.824, 23.83], [6.214, 10.393, 20.061], [3.243, 1.188, 15.602], [6.172, 6.863, 12.859], [7.236, 3.229, 20.182], [9.051, 6.78, 21.872], [7.313, 9.62, 23.893], [7.564, 6.002, 19.381], [4.69, 5.304, 19.303], [0.298, 2.884, 20.149], [2.058, 5.532, 23.46], [0.177, 7.264, 16.053], [7.304, 2.937, 22.384], [2.103, 4.871, 18.07], [2.433, 8.552, 12.758], [9.056, 5.531, 23.462], [10.271, 5.588, 19.539], [5.776, 0.535, 16.367], [5.562, 0.269, 23.476], [2.062, 1.527, 21.896], [0.885, 5.432, 16.507], [9.059, 9.308, 22.07], [2.062, 0.269, 23.473], [0.065, 0.372, 16.43], [2.166, 9.076, 19.239], [6.293, 8.716, 16.608], [4.07, 9.427, 12.087], [8.751, 3.918, 18.803], [6.856, 4.401, 17.398], [9.388, 5.79, 11.814], [8.03, 0.317, 19.724], [5.686, 9.243, 18.525], [0.54, 7.966, 20.332], [7.452, 1.065, 15.986], [6.143, 0.774, 12.011], [0.535, 3.315, 16.348], [2.336, 3.949, 12.393], [4.494, 3.058, 17.561], [2.183, 1.771, 17.77], [1.766, 7.343, 18.34], [7.153, 6.831, 10.958], [7.755, 0.403, 12.866], [9.322, 5.22, 17.01], [9.619, 8.729, 15.321], [4.342, 5.173, 16.998], [4.701, 8.628, 15.457], [9.391, 8.598, 18.322], [7.287, 2.13, 14.296], [1.231, 1.739, 16.154], [7.646, 5.522, 16.17], [7.885, 3.648, 12.142]]}, "structure_after_r2SCAN": {"cell_angstrom": [10.5, 10.5, 29.0], "elements": "Si O Si Si Si O O Si O O Si O O O O O Si O Si O O O O Si O Si Si O O O O Si O O O Si Si Si O O O Si Si Si Si O Si O O O O O O Si O O Si O O O O O O O O O Si O O Si O O Hf Hf O O O O Hf O Hf O O O O O O O Hf O O O O Hf Hf O O O Hf Hf O O Hf Hf O O O Hf O O O O O O O Hf Hf O Hf O O O O O O O O Hf O Hf O Hf Hf O O Hf O Hf O Hf O Hf Hf O Ce O O O O O Ti O O O O O O Ce Ti O Ce Ce O O O Ti Ti O", "tags": "000101000001100001110101011000110100001110110110101011000011010011101011212221211122111211212222122122212211221122212211112211121211211221221111111111111111111111111111", "positions_angstrom": [[4.517, 4.554, 6.087], [3.075, 4.313, 6.781], [4.161, 9.939, 6.105], [10.102, 7.2, 11.921], [8.043, 7.101, 6.17], [4.214, 0.689, 10.164], [4.951, 3.144, 5.431], [3.866, 0.668, 8.585], [1.1, 3.578, 8.448], [8.564, 9.489, 8.536], [5.426, 1.963, 6.448], [8.133, 9.53, 11.818], [9.416, 1.075, 12.704], [9.339, 2.092, 8.176], [1.422, 2.11, 6.34], [8.844, 5.83, 5.574], [1.598, 0.598, 6.921], [3.527, 3.513, 14.537], [1.098, 2.836, 12.565], [9.416, 7.864, 10.576], [9.036, 8.365, 6.232], [6.991, 8.662, 10.023], [6.899, 2.22, 7.014], [5.298, 5.702, 13.728], [2.257, 0.732, 8.399], [2.697, 4.695, 13.705], [8.636, 9.319, 10.164], [7.51, 6.721, 7.668], [4.508, 1.939, 7.802], [8.569, 0.456, 6.279], [1.006, 9.914, 12.275], [0.012, 0.525, 11.635], [5.689, 4.797, 7.194], [3.697, 5.933, 13.394], [2.621, 10.382, 5.885], [6.006, 6.187, 7.967], [9.541, 4.578, 6.289], [8.461, 1.982, 6.794], [5.62, 1.404, 18.826], [5.852, 5.987, 9.556], [9.828, 10.492, 10.305], [9.264, 9.726, 7.069], [7.122, 3.566, 13.658], [4.523, 0.348, 11.719], [1.624, 3.633, 6.895], [3.766, 1.373, 12.788], [3.105, 8.454, 15.873], [5.227, 0.574, 5.633], [9.732, 7.848, 13.355], [0.638, 4.596, 6.03], [0.986, 1.815, 11.344], [5.017, 7.252, 7.246], [5.684, 4.195, 13.228], [3.201, 1.952, 14.148], [9.304, 4.631, 7.923], [4.519, 5.859, 5.096], [5.155, 7.275, 5.619], [0.322, 10.137, 7.113], [1.211, 7.078, 11.833], [1.526, 1.997, 13.945], [6.736, 7.377, 5.235], [7.807, 4.601, 14.707], [4.384, 8.617, 5.198], [4.37, 9.854, 7.744], [1.481, 5.105, 14.64], [9.673, 3.663, 10.347], [9.254, 4.175, 11.796], [8.979, 3.137, 5.773], [5.499, 5.625, 15.338], [10.008, 3.449, 8.808], [2.951, 6.855, 16.125], [10.286, 3.68, 12.91], [3.886, 2.93, 22.312], [1.919, 1.745, 19.706], [9.13, 1.52, 21.827], [3.888, 1.558, 23.786], [2.139, 4.048, 22.01], [4.046, 8.236, 20.223], [0.388, 2.934, 22.308], [7.976, 9.882, 16.864], [5.695, 7.083, 19.502], [3.66, 2.883, 20.198], [5.635, 1.52, 21.826], [3.884, 6.818, 23.757], [5.685, 6.898, 17.492], [0.746, 0.035, 19.322], [7.258, 8.284, 20.24], [2.142, 9.305, 21.998], [5.392, 3.384, 19.233], [3.442, 0.23, 19.378], [7.387, 4.379, 23.831], [7.695, 7.325, 15.931], [3.883, 4.376, 23.832], [0.39, 8.188, 22.278], [5.635, 5.526, 23.396], [9.135, 4.045, 22.016], [8.419, 1.814, 17.367], [3.893, 9.614, 23.816], [9.14, 0.264, 23.404], [1.64, 5.879, 19.749], [5.635, 4.046, 22.02], [0.389, 4.378, 23.825], [7.39, 8.185, 22.282], [4.08, 1.004, 17.462], [0.386, 6.818, 23.75], [5.632, 6.773, 21.804], [2.843, 9.396, 17.213], [9.091, 7.265, 19.665], [5.644, 9.303, 22.001], [2.139, 6.778, 21.8], [2.07, 8.801, 14.661], [7.743, 10.065, 14.55], [7.384, 1.56, 23.788], [0.391, 9.616, 23.816], [0.389, 1.559, 23.777], [9.36, 0.056, 18.313], [3.891, 8.186, 22.28], [7.384, 6.818, 23.759], [6.112, 10.366, 19.967], [3.173, 1.108, 15.511], [6.108, 6.845, 12.976], [7.235, 3.182, 20.143], [9.131, 6.775, 21.801], [7.394, 9.615, 23.822], [7.584, 5.95, 19.359], [4.582, 5.328, 19.307], [0.418, 2.967, 20.107], [2.138, 5.526, 23.389], [0.128, 7.072, 16.185], [7.384, 2.932, 22.313], [1.839, 4.796, 17.893], [2.256, 8.556, 12.706], [9.136, 5.526, 23.391], [10.235, 5.6, 19.322], [5.757, 0.523, 16.321], [5.642, 0.264, 23.405], [2.143, 1.522, 21.825], [0.55, 5.118, 16.388], [9.139, 9.303, 21.999], [2.142, 0.264, 23.402], [0.013, 0.198, 16.378], [2.298, 9.029, 19.209], [6.261, 8.693, 16.541], [3.921, 9.359, 12.028], [8.692, 3.892, 18.805], [6.66, 4.262, 17.583], [9.203, 5.793, 11.822], [7.957, 0.259, 19.686], [5.698, 9.183, 18.422], [0.629, 7.85, 20.2], [7.451, 1.011, 15.98], [6.057, 0.613, 12.073], [0.274, 3.07, 16.201], [2.262, 3.941, 12.335], [4.32, 3.071, 17.482], [2.072, 1.736, 17.678], [2.479, 7.12, 18.61], [6.993, 6.99, 11.016], [7.694, 0.35, 12.902], [9.054, 5.042, 16.966], [9.589, 8.581, 15.411], [3.994, 5.322, 17.073], [4.638, 8.704, 15.414], [9.45, 8.563, 18.25], [7.198, 2.078, 14.302], [1.15, 1.568, 16.068], [7.31, 5.472, 16.261], [7.823, 3.587, 12.185]]}, "run_times": ["melt and quench of 2 cells with the learned potential PET-MAD, 64 runs (168 atoms): 2,435 to 5,540 s each on 4 vCPUs (AMD EPYC, Intel Xeon).", "r²SCAN relaxation, 128 runs (168 atoms): 388 to 6,854 s each on 16 vCPUs (AMD EPYC, Intel Xeon).", "HSE06 single point, 3 runs (168 atoms): 588 to 840 s each on 16 vCPUs (AMD EPYC)."]}